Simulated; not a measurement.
{"formula": "CrTi6O12", "space_group": "P-1", "property": "effective masses", "method": {"name": "r²SCAN+U without spin–orbit coupling or phonons, as the bare bands' conductivity masses, averaged over each edge's carriers at 300 K", "program": "The DFT code and BoltzTraP2 26.3.1"}, "notes": ["A carrier's mass is the harmonic mean over directions.", "The distance to the next band is the least at one k-point, among the states within 0.1 eV of the edge.", "A density-of-states mass is that of one band with both spins which would hold as many carriers.", "The moments are held in their order, which a real crystal may have lost at 300 K. Another order, even of nearly the same energy, can halve or double a heavy mass.", "These masses can depend strongly on the U, and with the same U two codes differed by a quarter in one of our tests. Real carriers in such a crystal may hop as small polarons, which are left out.", "Coordinates of k are in the reciprocal axes of the conventional cell.", "The remaining notes are on the crystal's structure and ground state.", "In our tests on oxides, the gap in r²SCAN with a U missed measured ones by 0.5 eV on average, and was about as often too wide as too narrow.", "r²SCAN+U can choose the wrong magnetic order, or give one to a crystal that really has none.", "With a U, an order of the d orbitals can distort a crystal far more than it really does."], "caution": "Some of these results are doubtful; see the notes after them.", "structure": {"cell": {"a": 5.836, "b": 5.886, "c": 11.752, "alpha": 100.12, "beta": 99.38, "gamma": 100.09}, "sites": [["Cr", "1a", 0, 0, 0], ["Cr", "1b", 0, 0, 0.5], ["Ti", "2i", 0.1309, 0.3077, 0.3034], ["Ti", "2i", 0.1467, 0.3197, 0.8015], ["Ti", "2i", 0.3024, 0.614, 0.0695], ["Ti", "2i", 0.3044, 0.6122, 0.5599], ["Ti", "2i", 0.3827, 0.8596, 0.3506], ["Ti", "2i", 0.4004, 0.854, 0.8341], ["O", "2i", 0.0422, 0.9181, 0.3334], ["O", "2i", 0.0825, 0.8776, 0.8479], ["O", "2i", 0.0841, 0.3217, 0.4706], ["O", "2i", 0.0919, 0.3153, 0.9602], ["O", "2i", 0.173, 0.5803, 0.2154], ["O", "2i", 0.1901, 0.5595, 0.7039], ["O", "2i", 0.3158, 0.9319, 0.5358], ["O", "2i", 0.3195, 0.9572, 0.0645], ["O", "2i", 0.4101, 0.1764, 0.7837], ["O", "2i", 0.4291, 0.1807, 0.2971], ["O", "2i", 0.4319, 0.5909, 0.9074], ["O", "2i", 0.439, 0.5794, 0.4154]], "relaxed_in": "r²SCAN+U (U = 1 eV on Cr and 1.4 eV on Ti)", "starting_structure": "a calculated one from the Alexandria database"}, "values": {"electron_mass_mₑ": 11, "electron_masses_by_direction_mₑ": {"at 12° from [1−10]": 6.8, "at 6° from the normal to the ab plane": 14, "at 11° from [110]": 20}, "electron_density_of_states_mass_mₑ": 6.5, "effective_density_of_conduction_states_at_300_K_per_cm3": 4.1e+20, "conduction_bottom_at": "Γ", "distance_to_the_next_conduction_band_of_its_spin_eV": 0.01, "distance_to_the_conduction_bottom_of_the_other_spin_eV": 0.23, "hole_mass_mₑ": 11, "hole_masses_by_direction_mₑ": {"at 19° from [1−10]": 6.1, "at 12° from the normal to the ab plane": 16, "at 23° from [110]": 28}, "hole_density_of_states_mass_mₑ": 6.2, "effective_density_of_valence_states_at_300_K_per_cm3": 3.8e+20, "valence_top_at": "near k = (0.38, 0.44, −0.53)", "distance_to_the_next_valence_band_of_its_spin_eV": 0.03, "distance_to_the_valence_top_of_the_other_spin_eV": 2.83}, "ground_state": {"method": "r²SCAN+U", "program": "dft", "energy_above_hull_meV_per_atom": 18, "magnetic_order": "ferromagnetic"}, "notes_on_the_results": {"notes": ["The gap of these bands, 0.53 eV, is well under HSE06's, 1.28, but HSE06 can overstate the gaps of such compounds, so either may be the nearer.", "The real crystal may be a metal, without these band edges.", "The remaining notes are on the crystal's structure and ground state.", "The crystal's relaxation began in space group R-3 with 19 atoms in the primitive cell, and didn't keep that symmetry."], "on_the_method": {"known_error": "We have no test on magnets or on bands as narrow as its electrons' and holes', whose masses depend strongly on the functional and the U, and whose real carriers often hop as small polarons."}}, "run_times": {"this_property": ["r²SCAN+U single point with band energies, 7 runs (38 atoms, 140 k-points, spin-polarised): from 49 s (bands at 1 k-point) to 3.5 min (bands at 307 k-points) on 16 vCPUs (AMD EPYC), summing to 16 min.", "BoltzTraP2, band interpolation and Boltzmann transport (38 atoms, 17 bands, 352 irreducible k-points): 6 s on 4 vCPUs (AMD EPYC).", "Together these used 4.2 vCPU-hours."]}}